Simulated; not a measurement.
{"formula": "NaPb2AcSe4", "space_group": "I4/mmm", "property": "lattice thermal conductivity", "of": {"temperature_K": 300}, "method": {"name": "the phonons' Boltzmann equation with three-phonon, four-phonon and isotope scattering, and wave-like tunnelling between branches, on forces from r²SCAN+rVV10", "program": "The DFT code, phono3py 4.13 and FourPhonon 1.3, with our own scripts for the force constants", "known_error": "In our tests near 300 K, some in PBEsol, crystals that were too anharmonic for this method or had imaginary modes came out at 0.3 to 4 times the measured value."}, "notes": ["The crystal is taken as perfectly ordered, and any mixing of its elements on one kind of site, as in a solid solution, would usually lower the conductivity, and greatly if their masses differ widely.", "An element's sites are numbered in the order in which the structure lists them.", "Ac is taken as one isotope, and the defects that radioactive decay leaves in a real crystal, which lower its conductivity, are left out.", "Wavevectors q are in the reciprocal axes of the conventional cell.", "The vibrations are calculated without spin–orbit coupling, which can shift them with such heavy atoms.", "The remaining notes are on the crystal's structure and ground state.", "The ground state's two gaps alone don't show whether spin–orbit coupling has inverted the bands.", "Without spin–orbit coupling, the gap in r²SCAN+rVV10 of a compound of Pb, Bi or Po can be far wider than the real one, as it is in PbTe and Bi₂Te₃.", "With spin–orbit coupling a gap in r²SCAN+rVV10 is usually too narrow, unless the bands are inverted, so it needn't be nearer the real one than the gap without."], "caution": "Some of these results are doubtful; see the notes after them.", "values": {"conductivity_W_per_m_K": null}, "structure": {"cell": {"a": 6.166, "c": 12.335}, "sites": [["Na", "2a", 0, 0, 0], ["Pb", "4d", 0, 0.5, 0.25], ["Ac", "2b", 0, 0, 0.5], ["Se", "4c", 0, 0.5, 0], ["Se", "4e", 0, 0, 0.2486]], "relaxed_in": "r²SCAN+rVV10", "starting_structure": "a calculated one from the Alexandria database"}, "ground_state": {"method": "r²SCAN+rVV10", "program": "dft", "energy_above_hull_meV_per_atom": 0, "magnetic_order": "none"}, "notes_on_the_results": {"notes": ["The conductivity isn't settled, since at 300 K the calculated widths of its phonons are on average 9.3% of their frequencies, and we trust this perturbation theory only up to 8%. The fitted force constants give no imaginary phonon.", "The solution itself came to 1.11 W/(m K), as a mean over directions. That and the figures below may be far off, and count as no values. In our tests, crystals that were too anharmonic mostly came out at 0.4 to 0.9 times their measured conductivities, but CuI at 4 times. The force constants were fitted to the forces in 90 randomly displaced supercells, with Born charges found by perturbation theory with r²SCAN.", "By direction, the solution came to 1.15 W/(m K) in the plane of a and b, and 1.03 along c.", "The heat capacity is 1.38 MJ/(m³ K). In displacements as large as classical thermal motion's, the cubic forces are 23% of the harmonic ones. The strongest bonds set that figure, which says little of a loosely held atom. Over all the modes, most of which carry little heat, the phonons' widths are on average 9.3% of their frequencies. Four-phonon collisions make 20% of the scattering of those that carry the heat.", "Half of the heat is carried by phonons below 37 cm⁻¹, and nine tenths below 96, in a spectrum that reaches 189. Half is carried by free paths of over 5.1 nm, in modes that hold 2.8% of the heat capacity. Half is carried by phonons that are faster than 1.4 km/s, and half by those that live longer than 2.9 ps. These medians follow whichever modes still carry the heat, so more scattering can raise them.", "By frequency, in steps of 20 cm⁻¹ from zero, the shares of the heat are 28, 25, 10, 15, 15 and 4%, with 4% above 120. By branch, counted from the lowest at each wavevector, the first 6 carry 32, 16, 7, 2, 2 and 4%, and the other 18 together 38%.", "These are the 8 modes with the largest shares of the heat on this mesh of 1,210 wavevectors, each with its number of equivalent wavevectors, its frequency, speed and lifetime, and their joint share: branch 1 at q = (1/11, 0, 1/5), ×8, 11 cm⁻¹, 1.4 km/s, 110 ps, 4.8%; branch 1 at q = (1/11, 0, 0), ×4, 7 cm⁻¹, 1.4 km/s, 200 ps, 4.5%; branch 2 at q = (1/11, 0, 0), ×4, 8 cm⁻¹, 1.5 km/s, 150 ps, 3.8%; branch 2 at q = (0, 0, 1/5), ×2, 8 cm⁻¹, 1.4 km/s, 200 ps, 2.5%; branch 1 at q = (0, 0, 1/5), ×2, 8 cm⁻¹, 1.4 km/s, 200 ps, 2.5%; branch 1 at q = (1/11, 1/11, 0), ×4, 10 cm⁻¹, 1.4 km/s, 98 ps, 1.8%; branch 1 at q = (2/11, 0, 1/5), ×8, 16 cm⁻¹, 1.3 km/s, 54 ps, 1.5%; branch 1 at q = (1/11, 0, 2/5), ×8, 17 cm⁻¹, 1.3 km/s, 53 ps, 1.5%. The modes nearest Γ also stand for the longer waves that the mesh misses, so their shares, and those of the lowest frequencies, depend on the mesh. The four-phonon rates are sampled at random, so the lifetime and share of a mode that is scattered mostly that way can be far off.", "It would be 26% higher without four-phonon scattering, the same with one isotope of each element, and 4% lower by relaxation times, which treat every collision as resisting the flow. Tunnelling between modes gives 17% of it, or 0.19 W/(m K), which is left out of the shares of the heat above. Our own correction for the longest sound waves, which phono3py's mesh samples poorly, gives 8% of the conductivity. In grains of 100 nm, whose walls scatter every phonon, it is 0.91 W/(m K), or 82% as much. That includes 0.19 W/(m K) of tunnelling, which was calculated again with the walls' scattering added to the modes' widths. Of the heat in those grains, tunnelling aside, half is carried below 54 cm⁻¹ and nine tenths below 99, and the lowest three branches carry 43%. With tunnelling, the conductivity within such a grain is 0.96 W/(m K) along a, 0.96 along b and 0.81 along c. Tunnelling isn't calculated again for the mean values without four-phonon scattering and with one isotope of each element, but is held at 0.19 W/(m K).", "By the fitted force constants, the lowest optical mode at Γ is 38 cm⁻¹, moving the atoms mostly perpendicular to c, with 57% of its kinetic energy on Pb, 24% on Ac and 18% on Se (10% on Se1); and the lowest mode of the waves that double the cell, at the zone-boundary point q = (0, 0, 1), is 30 cm⁻¹, moving the atoms mostly perpendicular to c, with 47% of its kinetic energy on Ac, 32% on Pb and 19% on Se (18% on Se1). Under 40 cm⁻¹ the fit can be off by tens of cm⁻¹, and can hide a weak instability. A mode can be low because its atoms are heavy, so these shares needn't show which atom is held most loosely.", "At 300 K its phonons are strongly damped. Heat then also shifts their frequencies, which is left out, and can change the value by a third or more.", "A separate calculation of its harmonic spectrum, by frozen waves, found no imaginary mode at its own wavevectors."]}, "run_times": {"this_property": ["Drawing of randomly displaced supercells: 1 s on 4 vCPUs (AMD EPYC).", "r²SCAN+rVV10 single point, 94 runs: from 40 s (24 atoms, 24 k-points) to 7.3 min (40 atoms, 16 k-points) on 16 vCPUs (Intel Xeon), summing to 3.1 h.", "r²SCAN DFPT permittivity and Born charges with their ground state (8 atoms, 5×5×5 k-mesh, 10×10×10 k-mesh for the field's response in a reduced basis): 5.5 min on 16 vCPUs (Intel Xeon).", "phono3py and FourPhonon, phonon Boltzmann transport with three-phonon scattering and randomly sampled four-phonon processes, after a fit of force constants to given forces (8 atoms, 1,210 three-phonon q-points): 2.0 min on 16 vCPUs (AMD EPYC).", "Together these used 51 vCPU-hours."]}}